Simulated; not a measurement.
{"formula": "Rb2KNpS4", "space_group": "P2/m", "property": "relaxed structure and formation energy", "method": {"name": "r²SCAN+rVV10", "program": "dft", "known_error": "On compounds of Pa to Cm in our tests, with or without rVV10, it missed over 50 measured formation enthalpies by 0.07 to 0.08 eV per atom and 147 volumes by 2.2% on average."}, "notes": ["A learned potential took the relaxation's first steps, and DFT finished it. No distortion of lower symmetry was looked for, except any that an order of spins or orbitals brings, so the crystal may be unstable against one.", "The values with spin–orbit coupling rest on a further run, with no atom moved and the spins started along c. All the others leave it out. With Pa to Cm we haven't tested the coupling's effect on the formation energy against measurement, and it can differ much between functionals and between programs.", "The hull is built from a list of measured and predicted phases of these elements, in the same method. Most of those were relaxed by a learned potential and then loosely by DFT, which in a few left the potential's cell as it was.", "In our tests the cohesive energies of Th to Cm missed by up to 1 eV per atom.", "A label such as Rb1 counts that element's sites, in the structure's order.", "The formation energy is relative to bcc Rb, bcc K, α-Np and orthorhombic S₈.", "Our list of phases has no other structure of this formula, so none was compared.", "A partly filled 5f shell has several states in r²SCAN, and a calculation can end in one that is up to 0.1 eV per atom above the lowest, with another gap and another ranking of the magnetic orders.", "The moments on neptunium are the spins alone, without the orbital moment, which opposes the spin and is usually as large or larger. The real moments on neptunium, and their order, may be quite different, or they may vanish.", "Neptunium has no stable isotope, so this crystal is radioactive.", "With spin–orbit coupling a gap in r²SCAN+rVV10 is usually too narrow, so it needn't be nearer the real one than the gap without.", "r²SCAN+rVV10 can choose the wrong magnetic order, or give one to a crystal that really has none."], "values": {"formation_energy_eV_per_atom": -1.526, "energy_above_hull_meV_per_atom": 61, "cohesive_energy_eV_per_atom": 4.0, "band_gap_eV": 0.84, "gap_is_direct": false, "least_direct_gap_eV": 0.88, "density_g_per_cm3": 4.04, "volume_Å3_per_atom": 29.58, "magnetic_order": "antiferromagnetic", "kind_of_order_is_decided_in_this_method": true, "net_moment_μB_per_formula_unit": 0.0, "formation_energy_with_spin_orbit_eV_per_atom": -1.534, "band_gap_with_spin_orbit_eV": 0.73, "dimensions_of_bonding": 3, "is_polar": false, "nearest_neighbours_Å": {"Np–S": 2.51, "K–S": 3.08, "Rb–S": 3.2}, "neighbours": {"Rb1": "6 S (4 at 3.45 and 2 at 3.76 Å) [RbS₆ octahedron, angles 75 to 105°]", "Rb2": "6 S (4 at 3.20 and 2 at 3.22 Å)", "K": "6 S (4 at 3.08 and 2 at 3.11 Å) [KS₆ octahedron, angles 74 to 106°]", "Np": "6 S (2 at 2.51 and 4 at 2.75 Å) [NpS₆ octahedron, angles 81 to 99°]", "S1": "1 Np at 2.51 Å, 2 K at 3.08 Å and 3 Rb (2 at 3.20 and 1 at 3.76 Å)", "S2": "2 Np at 2.75 Å (99° apart), 1 K at 3.11 Å and 3 Rb (1 at 3.22 and 2 at 3.45 Å)"}, "lowest_mixture_of_other_formulas": [{"formula": "K2NpS3", "space_group": "C2/m", "share_of_atoms": 0.375, "formation_energy_eV_per_atom": -1.769, "structure_is_from": "Alexandria"}, {"formula": "Rb2NpS3", "space_group": "C2/m", "share_of_atoms": 0.375, "formation_energy_eV_per_atom": -1.73, "structure_is_from": "Alexandria"}, {"formula": "Rb2S2", "space_group": "P-62m", "share_of_atoms": 0.25, "formation_energy_eV_per_atom": -1.103, "structure_is_from": "the Materials Project"}], "energy_above_that_mixture_meV_per_atom": 61}, "structure": {"cell": {"a": 7.573, "b": 4.174, "c": 7.884, "beta": 108.25}, "sites": [["Rb", "1a", 0, 0, 0], ["Rb", "1e", 0.5, 0.5, 0], ["K", "1f", 0, 0.5, 0.5], ["Np", "1g", 0.5, 0, 0.5], ["S", "2m", 0.2937, 0, 0.6941], ["S", "2n", 0.2996, 0.5, 0.305]], "relaxed_in": "r²SCAN+rVV10", "before_relaxation": {"source": "a calculated one from the Alexandria database", "space_group": "P2/m", "cell": {"a": 7.734, "b": 4.2, "c": 7.972, "beta": 108.64}, "sites": [["Rb", "1a", 0, 0, 0], ["Rb", "1e", 0.5, 0.5, 0], ["K", "1f", 0, 0.5, 0.5], ["Np", "1g", 0.5, 0, 0.5], ["S", "2m", 0.2962, 0, 0.692], ["S", "2n", 0.3045, 0.5, 0.3093]]}}, "notes_on_the_results": {"notes": ["Through its 6 S, Np shares edges with 2 Np. That count leaves out Rb and K.", "Its gap is called direct or indirect in the zone of the magnetic cell, which is twice as large as the crystal's primitive cell and folds its bands. r²SCAN puts the filled 5f levels of neptunium too high and the empty ones too low, so the real gap may be much wider than r²SCAN's."]}, "run_times": {"relaxation_and_ground_state": ["The learned potential PET-OMat, first guess at the structure, which DFT may not use (8 atoms): 8 s on 4 vCPUs (AMD EPYC).", "r²SCAN+rVV10 single point, 8 runs (8 atoms): from 36 s (80 k-points, light settings) to 1.7 min (96 k-points, spin-polarised, light settings) on 4 vCPUs (Intel Xeon), summing to 10 min.", "r²SCAN+rVV10 single point, 14 runs (spin-polarised): from 28 s (16 atoms, 40 k-points, light settings) to 7.2 min (32 atoms, 24 k-points, light settings) on 16 vCPUs (Intel Xeon), summing to 22 min.", "r²SCAN+rVV10 relaxation (8 atoms, 80 k-points, spin-polarised, 6 steps): 3.3 min on 16 vCPUs (Intel Xeon).", "r²SCAN+rVV10 single point with band energies, 3 runs (16 atoms, spin-polarised): from 70 s (30 k-points, bands at 12 k-points) to 2.2 min (84 k-points, bands at 73 k-points) on 16 vCPUs (Intel Xeon), summing to 5.3 min.", "r²SCAN+rVV10+SOC single point with band energies, 2 runs (16 atoms, 30 k-points): 6.5 min (bands at 12 k-points) and 38 min (with a search for the band edges over many further k-points) on 16 vCPUs (Intel Xeon).", "Together these used 21 vCPU-hours."]}}